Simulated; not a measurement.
{"formula": "LaRhPdAu", "space_group": "Pmmm", "property": "relaxed structure and formation energy", "method": {"name": "r²SCAN", "program": "dft", "known_error": "On alloys and other crystals with few anions or none in our tests, it missed measured formation enthalpies by 0.05 eV per atom and volumes by 1.5% on average. Its competing phases and elements may have used any of our builds. Put on one zero, their energies agreed within 0.13 meV per atom in nine of ten, but about one magnetic run in fifty ended in another state."}, "notes": ["A learned potential took the relaxation's first steps, and DFT finished it. No distortion of lower symmetry was looked for, except any that an order of spins or orbitals brings, so the crystal may be unstable against one.", "The values with spin–orbit coupling rest on a further run, with no atom moved. All the others leave it out.", "The hull is built from a list of measured and predicted phases of these elements, in the same method. Most of those were relaxed by a learned potential and then loosely by DFT, which in a few left the potential's cell as it was.", "In our tests the cohesive energies of 22 transition metals missed by 0.4 eV per atom on average, and a compound carries its elements' errors in proportion.", "The states at the Fermi level are averaged over about 0.1 eV.", "Our list of phases has no other structure of this formula, so none was compared."], "structure": {"cell": {"a": 3.952, "b": 4.254, "c": 4.482}, "sites": [["La", "1a", 0, 0, 0], ["Rh", "1f", 0.5, 0.5, 0], ["Pd", "1d", 0.5, 0, 0.5], ["Au", "1g", 0, 0.5, 0.5]], "relaxed_in": "r²SCAN", "before_relaxation": {"source": "a calculated one from the Alexandria database", "space_group": "Pmmm", "cell": {"a": 3.98, "b": 4.305, "c": 4.486}, "sites": [["La", "1a", 0, 0, 0], ["Rh", "1f", 0.5, 0.5, 0], ["Pd", "1d", 0.5, 0, 0.5], ["Au", "1g", 0, 0.5, 0.5]]}}, "values": {"formation_energy_eV_per_atom": -0.676, "energy_above_hull_meV_per_atom": 64, "cohesive_energy_eV_per_atom": 4.9, "band_gap_eV": 0.0, "states_at_fermi_level_per_eV_per_atom": 0.35, "unenhanced_sommerfeld_coefficient_mJ_per_K2_per_mol_of_atoms": 0.83, "density_g_per_cm3": 12.02, "volume_Å3_per_atom": 18.84, "magnetic_order": "none", "formation_energy_with_spin_orbit_eV_per_atom": -0.677, "band_gap_with_spin_orbit_eV": 0.0, "states_at_fermi_level_with_spin_orbit_per_eV_per_atom": 0.38, "dimensions_of_bonding": 3, "is_polar": false, "nearest_neighbours_Å": {"La–Rh": 2.9, "Pd–Au": 2.9}, "neighbours": {"La": "4 Rh at 2.90 Å, 4 Pd at 2.99 Å and 4 Au at 3.09 Å [cuboctahedron]", "Rh": "4 La at 2.90 Å, 4 Au at 2.99 Å and 4 Pd at 3.09 Å [cuboctahedron]", "Pd": "4 Au at 2.90 Å, 4 La at 2.99 Å and 4 Rh at 3.09 Å [cuboctahedron]", "Au": "4 Pd at 2.90 Å, 4 Rh at 2.99 Å and 4 La at 3.09 Å [cuboctahedron]"}, "shortest_distances_of_other_pairs_Å": {"La–La": 3.95, "Rh–Rh": 3.95, "Pd–Pd": 3.95, "Au–Au": 3.95}, "lowest_mixture_of_other_formulas": [{"formula": "LaRh2", "space_group": "Fd-3m", "share_of_atoms": 0.375, "formation_energy_eV_per_atom": -0.731, "structure_is_from": "the Materials Project"}, {"formula": "LaPd2Au3", "space_group": "Imm2", "share_of_atoms": 0.276, "formation_energy_eV_per_atom": -0.694, "structure_is_by_analogy": true}, {"formula": "La2Pd3Au4", "space_group": "Fmmm", "share_of_atoms": 0.237, "formation_energy_eV_per_atom": -0.778, "structure_is_from": "Alexandria"}, {"formula": "La4Pd12Au", "space_group": "Im-3m", "share_of_atoms": 0.112, "formation_energy_eV_per_atom": -0.799, "structure_is_from": "Alexandria"}], "energy_above_that_mixture_meV_per_atom": 64}, "notes_on_the_results": {"notes": ["The formation energy is relative to double hcp La, fcc Rh, fcc Pd (ferromagnetic in r²SCAN, unlike the real metal; the moments lower that metal by about 10 meV per Pd atom) and fcc Au.", "No lower state came from starting with parallel spins."]}, "run_times": {"relaxation_and_ground_state": ["The learned potential PET-MAD, first guess at the structure, which DFT may not use (4 atoms): 11 s on 4 vCPUs (AMD EPYC).", "r²SCAN single point, 4 runs (4 atoms): from 8 s (420 k-points, light settings) to 11 s (420 k-points, spin-polarised, light settings) on 4 vCPUs (AMD EPYC), summing to 37 s.", "r²SCAN relaxation (4 atoms, 504 k-points, 6 steps): 17 s on 4 vCPUs (AMD EPYC).", "r²SCAN relaxation (4 atoms, 2,808 k-points, 5 steps): 20 s on 16 vCPUs (AMD EPYC).", "r²SCAN single point with band energies (4 atoms, 588 k-points, bands at 452 k-points): 17 s on 4 vCPUs (AMD EPYC).", "r²SCAN single point with density of states (4 atoms, 2,000 k-points): 22 s on 4 vCPUs (AMD EPYC).", "r²SCAN+SOC single point with density of states (4 atoms, 2,000 k-points): 26 s on 16 vCPUs (AMD EPYC).", "Together these used 19 vCPU-minutes."]}}